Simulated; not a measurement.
{"formula": "CsTa3O6(SeO3)2", "space_group": "P-3m1", "property": "formation and cohesive energy", "units": {"formation energy": "eV per atom", "cohesive energy": "eV per atom"}, "notes": ["The measured volume is a single paper's, mostly at room temperature, and other papers' can differ from it by 1 or 2%.", "These energies are for 0 K, without zero-point motion, and without spin–orbit coupling unless their method names it.", "The starting structure is a measured one from the Crystallography Open Database, with 18 atoms in the primitive cell.", "A method without structure_from relaxed the crystal itself. Its time sums all of its runs on this crystal, with any search of magnetic orders. A method with structure_from starts from that ground state, whose runs its time leaves out, and so does one with relaxed_again_from, which then relaxes the crystal by its own method. Runs on elements and free atoms, which many crystals share, are mostly left out too. Machines differ, so like runs' times can differ severalfold. K-points are counted before symmetry."], "calculated": {"the local density approximation": [{"method": "LDA", "program": "our DFT code", "notes": ["Its PAW files were made for PBE, and in tests two programs' LDA formation energies typically differed by 0.01 eV per atom, and by 0.02 in oxides."], "values": {"formation energy": -2.425}, "volume_above_measured_percent": -3.4, "vCPU_hours": 0.078, "longest_run": "Our DFT code, LDA relaxation (18 atoms, 75 k-points, 9 steps): 19 s on 4 vCPUs (Intel Xeon)"}], "GGAs": [{"method": "BLYP", "program": "our DFT code", "values": {"formation energy": -2.24}, "volume_above_measured_percent": 11.0, "vCPU_hours": 0.074, "longest_run": "Our DFT code, BLYP relaxation (18 atoms, 48 k-points, 8 steps): 17 s on 4 vCPUs (Intel Xeon)"}, {"method": "PBE", "program": "VASP 6.6.1", "values": {"formation energy": -2.143}, "volume_above_measured_percent": 7.1}, {"method": "PBE", "program": "our DFT code", "values": {"formation energy": -2.147}, "volume_above_measured_percent": 7.0, "vCPU_hours": 0.062, "longest_run": "Our DFT code, PBE single point with band energies (18 atoms, 36 k-points, bands at 51 k-points): 15 s on 4 vCPUs (Intel Xeon)"}, {"method": "PBEsol", "program": "our DFT code", "values": {"formation energy": -2.197}, "volume_above_measured_percent": 2.0, "vCPU_hours": 0.058, "longest_run": "Our DFT code, PBEsol single point with band energies (18 atoms, 48 k-points, bands at 51 k-points): 15 s on 4 vCPUs (Intel Xeon)"}, {"method": "PBEsol", "program": "VASP 6.6.1", "values": {"formation energy": -2.197}, "volume_above_measured_percent": 2.0}, {"method": "revPBE", "program": "our DFT code", "values": {"formation energy": -2.013}, "volume_above_measured_percent": 11.4, "vCPU_hours": 0.073, "longest_run": "Our DFT code, revPBE single point (18 atoms, 196 k-points): 16 s on 4 vCPUs (Intel Xeon)"}, {"method": "RPBE", "program": "our DFT code", "values": {"formation energy": -2.01}, "volume_above_measured_percent": 12.3, "vCPU_hours": 0.096, "longest_run": "Our DFT code, RPBE relaxation (18 atoms, 48 k-points, 8 steps): 16 s on 4 vCPUs (Intel Xeon)"}], "GGAs with dispersion forces": [{"method": "BEEF-vdW", "program": "VASP 6.6.1", "values": {"formation energy": -2.148}, "volume_above_measured_percent": 7.4}, {"method": "optB86b-vdW", "program": "VASP 6.6.1", "values": {"formation energy": -2.266}, "volume_above_measured_percent": 1.0}, {"method": "optB88-vdW", "program": "VASP 6.6.1", "values": {"formation energy": -2.339}, "volume_above_measured_percent": 1.6}, {"method": "PBE+D3", "program": "our DFT code", "values": {"formation energy": -2.158}, "volume_above_measured_percent": 2.9, "vCPU_hours": 0.061, "longest_run": "Our DFT code, PBE+D3 single point with band energies (18 atoms, 36 k-points, bands at 51 k-points): 15 s on 4 vCPUs (Intel Xeon)"}, {"method": "rev-vdW-DF2", "program": "VASP 6.6.1", "values": {"formation energy": -2.255}, "volume_above_measured_percent": 1.6}, {"method": "revPBE+D3", "program": "our DFT code", "values": {"formation energy": -2.048}, "volume_above_measured_percent": 4.0, "vCPU_hours": 0.07, "longest_run": "Our DFT code, revPBE+D3 single point (18 atoms, 196 k-points): 15 s on 4 vCPUs (Intel Xeon)"}, {"method": "rVV10", "program": "VASP 6.6.1", "values": {"formation energy": -2.285}, "volume_above_measured_percent": 2.7}, {"method": "vdW-DF-cx", "program": "VASP 6.6.1", "values": {"formation energy": -2.208}, "volume_above_measured_percent": 1.1}, {"method": "vdW-DF2", "program": "VASP 6.6.1", "values": {"formation energy": -2.391}, "volume_above_measured_percent": 7.8}, {"method": "vdW-DF3-opt2", "program": "VASP 6.6.1", "values": {"formation energy": -2.286}, "volume_above_measured_percent": 0.8}], "meta-GGAs": [{"method": "LAK", "program": "VASP 6.6.1", "values": {"formation energy": -2.398}, "volume_above_measured_percent": 2.2}, {"method": "MS2", "program": "VASP 6.6.1", "values": {"formation energy": -2.177}, "volume_above_measured_percent": 2.8}, {"method": "revTPSS", "program": "VASP 6.6.1", "notes": ["In our tests this functional took one or more elements, which it isn't run on, to energies that seem too low by over 0.1 eV per atom. A compound could do the same."], "values": {"formation energy": -2.107}, "volume_above_measured_percent": 5.1}, {"method": "r²SCAN", "program": "our DFT code", "values": {"formation energy": -2.321, "cohesive energy": 5.86}, "volume_above_measured_percent": 2.1, "vCPU_hours": 0.094, "longest_run": "Our DFT code, r²SCAN single point (18 atoms, 196 k-points): 17 s on 4 vCPUs (Intel Xeon)"}, {"method": "r²SCAN", "program": "VASP 6.6.1", "values": {"formation energy": -2.327, "cohesive energy": 5.83}, "volume_above_measured_percent": 2.2}, {"method": "r²SCAN+D3", "program": "our DFT code", "values": {"formation energy": -2.33}, "volume_above_measured_percent": 0.0, "vCPU_hours": 0.11, "longest_run": "Our DFT code, r²SCAN+D3 single point with band energies (18 atoms, 48 k-points, bands at 51 k-points): 15 s on 16 vCPUs (Intel Xeon)"}, {"method": "r²SCAN+D4", "program": "our DFT code", "values": {"formation energy": -2.352}, "volume_above_measured_percent": 0.6, "vCPU_hours": 0.094, "longest_run": "Our DFT code, r²SCAN+D4 single point (18 atoms, 196 k-points): 17 s on 4 vCPUs (Intel Xeon)"}, {"method": "r²SCAN+rVV10", "program": "our DFT code", "values": {"formation energy": -2.355, "cohesive energy": 5.99}, "volume_above_measured_percent": -0.9, "vCPU_hours": 0.14, "longest_run": "Our DFT code, r²SCAN+rVV10 single point (18 atoms, 48 k-points, spin-polarised): 15 s on 4 vCPUs (Intel Xeon)"}, {"method": "SCAN", "program": "VASP 6.6.1", "values": {"formation energy": -2.319}, "volume_above_measured_percent": 1.7}, {"method": "r²SCAN+rVV10, corrected for spin–orbit coupling", "program": "our DFT code", "structure_from": "r²SCAN+rVV10", "spin_orbit_shift_from": {"formation energy": "r²SCAN+rVV10+SOC in our DFT code"}, "values": {"formation energy": -2.351}, "vCPU_hours": 0.036, "longest_run": "Our DFT code, r²SCAN+rVV10+SOC single point with band energies (18 atoms, 36 k-points, bands at 8 k-points): 8 s on 16 vCPUs (Intel Xeon)"}, {"method": "r²SCAN, corrected for spin–orbit coupling", "program": "our DFT code", "structure_from": "r²SCAN", "spin_orbit_shift_from": {"formation energy": "r²SCAN+SOC in our DFT code"}, "values": {"formation energy": -2.317}, "vCPU_hours": 0.067, "longest_run": "Our DFT code, r²SCAN+SOC single point with band energies (18 atoms, 36 k-points, bands at 7 k-points): 15 s on 16 vCPUs (AMD EPYC)"}], "hybrid functionals": [{"method": "B3LYP", "program": "our DFT code", "values": {"formation energy": -2.327}, "volume_above_measured_percent": 7.2, "vCPU_hours": 0.61, "longest_run": "Our DFT code, B3LYP relaxation (18 atoms, 18 k-points, 7 steps): 61 s on 16 vCPUs (AMD EPYC)"}, {"method": "HSE06", "program": "our DFT code", "values": {"formation energy": -2.2}, "volume_above_measured_percent": 3.8, "vCPU_hours": 0.45, "longest_run": "Our DFT code, HSE06 relaxation (18 atoms, 18 k-points, 7 steps): 36 s on 16 vCPUs (AMD EPYC)"}, {"method": "HSE06", "program": "VASP 6.6.1", "values": {"formation energy": -2.193}, "volume_above_measured_percent": 3.8}, {"method": "HSE06+D3", "program": "our DFT code", "values": {"formation energy": -2.185}, "volume_above_measured_percent": -1.4, "vCPU_hours": 0.47, "longest_run": "Our DFT code, HSE06+D3 relaxation (18 atoms, 18 k-points, 6 steps): 40 s on 16 vCPUs (Intel Xeon)"}, {"method": "HSEsol", "program": "our DFT code", "values": {"formation energy": -2.256}, "volume_above_measured_percent": 0.3, "vCPU_hours": 0.98, "longest_run": "Our DFT code, HSEsol relaxation (18 atoms, 18 k-points, 5 steps): 2.1 min on 16 vCPUs (AMD EPYC)"}, {"method": "PBE0", "program": "our DFT code", "values": {"formation energy": -2.214}, "volume_above_measured_percent": 3.7, "vCPU_hours": 0.47, "longest_run": "Our DFT code, PBE0 relaxation (18 atoms, 18 k-points, 8 steps): 50 s on 16 vCPUs (AMD EPYC)"}, {"method": "r²SCAN0", "program": "our DFT code", "values": {"formation energy": -2.33}, "volume_above_measured_percent": 0.7, "vCPU_hours": 0.51, "longest_run": "Our DFT code, r²SCAN0 relaxation (18 atoms, 18 k-points, 6 steps): 47 s on 16 vCPUs (Intel Xeon)"}, {"method": "r²SCANh", "program": "our DFT code", "values": {"formation energy": -2.324}, "volume_above_measured_percent": 1.5, "vCPU_hours": 0.42, "longest_run": "Our DFT code, r²SCANh relaxation (18 atoms, 18 k-points, 6 steps): 43 s on 16 vCPUs (Intel Xeon)"}, {"method": "HSE06, corrected for spin–orbit coupling", "program": "our DFT code", "structure_from": "HSE06", "spin_orbit_shift_from": {"formation energy": "r²SCAN+SOC in our DFT code"}, "values": {"formation energy": -2.196}, "vCPU_hours": 0.26, "longest_run": "Our DFT code, HSE06+SOC single point (18 atoms, 18 k-points): 52 s on 16 vCPUs (AMD EPYC)"}]}, "without_a_value": [{"methods": ["AM05 in VASP"], "why": "It ran, and gave no value of this that we count. Its report says: Elemental O couldn't be calculated in AM05, so there is no formation energy."}, {"methods": ["r²SCAN in ABINIT"]}, {"methods": ["r²SCAN-L in VASP"], "why": "Our set-up doesn't run it."}, {"methods": ["OFR2 in VASP"], "why": "Our set-up doesn't run it."}]}